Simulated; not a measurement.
{"formula": "K2Mo2O7", "space_group": "P-1", "property": "surface energy and band edges", "of": {"face": "(0 1 0)", "termination": "2 O, with K at 0.60 Å beneath it as cut"}, "method": {"name": "r²SCAN on a slab, with HSE06 for the band edges that are marked so", "program": "dft", "known_error": "In our tests on ten faces, ionisation energies were on average 0.4 eV off in HSE06 and 0.8 in r²SCAN, and up to 1.1 and 1.7 too low (MgO), and seven faces' affinities 0.3 and 0.4 eV off on average, and up to 0.9 and 1.2; the surface energy is untested."}, "notes": ["The band edges are the crystal's own, and leave out the face's states in the gap.", "The cut breaks 12.2 K–O (2.83 to 3.27 Å) and 4.1 Mo–O (1.82 Å) bonds per nm², for the two new faces together.", "The slab is bare and stoichiometric. A learned potential (PET-OMat) chose its cut and starting positions, from which r²SCAN relaxed it, with its middle held. A reconstruction may have been missed.", "The remaining notes are on the crystal's structure and ground state.", "In a wide-gap oxide of Ti, V, Nb, Ta, Mo or W, the gap in r²SCAN is typically 0 to 15% below the measured edge of absorption, by our tests."], "caution": "Some of these results are doubtful; see the notes after them.", "values": {"surface_energy_J_per_m2": 0.43, "ionisation_energy_eV": 7.46, "electron_affinity_eV": 3.65, "ionisation_energy_hse06_eV": 8.24, "electron_affinity_hse06_eV": 3.38, "gap_at_face_eV": 3.49, "filled_surface_states_above_valence_top_eV": 0.32, "tensile_surface_stress_averaged_over_directions_N_per_m": -0.1, "outer_atoms_move_out_from_slab_middle_A": {"O": {"least": -0.34, "greatest": 0.46}}}, "structure": {"cell": {"a": 6.979, "b": 7.244, "c": 7.56, "alpha": 82.08, "beta": 68.34, "gamma": 85.66}, "sites": [["K", "2i", 0.1943, 0.3374, 0.3445], ["K", "2i", 0.2612, 0.8805, 0.0641], ["Mo", "2i", 0.2531, 0.4121, 0.8074], ["Mo", "2i", 0.3269, 0.8497, 0.5535], ["O", "2i", 0.0109, 0.5901, 0.1492], ["O", "2i", 0.1183, 0.9608, 0.7107], ["O", "2i", 0.2136, 0.708, 0.4531], ["O", "2i", 0.3232, 0.2703, 0.9814], ["O", "2i", 0.3511, 0.6494, 0.7665], ["O", "2i", 0.3789, 0.3142, 0.593], ["O", "2i", 0.4431, 0.0312, 0.3579]], "relaxed_in": "r²SCAN", "starting_structure": "a measured one from the Crystallography Open Database", "slab": {"atoms": 66, "thickness_A": 21.5, "surface_cell": {"a": 6.98, "b": 7.56, "gamma": 111.7}}}, "ground_state": {"method": "r²SCAN", "program": "dft", "energy_above_hull_meV_per_atom": 0, "magnetic_order": "none"}, "notes_on_the_results": {"notes": ["Relaxing moves O atoms by up to 1.8 Å, so the values are of a face that has rearranged, and may no longer end as it was cut.", "Another cut of this face, which the learned potential puts about as low or lower, wasn't calculated to the end or failed a check."]}, "run_times": {"this_property": ["The learned potential PET-OMat, first guess at the structure, which DFT may not use (22 atoms): 11 s on 4 vCPUs (Intel Xeon).", "The learned potential PET-OMat, screening and relaxations of candidate slabs, 3 runs (at most 128 atoms): from 2.3 min (1 face) to 11 min (15 faces) on 16 vCPUs (Intel Xeon), summing to 16 min.", "r²SCAN relaxation in a fixed cell, 10 runs (9 k-points, cell with vacuum): from 35 s (44 atoms, 9 steps) to 1.8 min (66 atoms, 12 steps) on 16 vCPUs (Intel Xeon), summing to 12 min.", "r²SCAN single point, 13 runs (cell with vacuum): from 13 s (44 atoms, 4 k-points) to 45 s (66 atoms, 9 k-points) on 16 vCPUs, summing to 5.5 min.", "r²SCAN single point, 4 runs: from 16 s (22 atoms, 36 k-points) to 35 s (44 atoms, 4 k-points, cell with vacuum) on 4 vCPUs (Intel Xeon), summing to 1.9 min.", "r²SCAN single point with band energies, 5 runs (66 atoms, 9 k-points, bands at 20 k-points, cell with vacuum): 59 s to 2.1 min each on 16 vCPUs (Intel Xeon), summing to 7.9 min.", "r²SCAN single point with band energies, 2 runs (22 atoms, bands at 1 k-point): 15 s (18 k-points) and 18 s (3×3×3 k-mesh) on 4 vCPUs (Intel Xeon).", "HSE06 single point with band energies (22 atoms, 18 k-points, bands at 3 k-points): 49 s on 16 vCPUs (Intel Xeon).", "HSE06 single point, 4 runs (44 atoms, 4 k-points, cell with vacuum): 63 to 94 s each on 16 vCPUs (Intel Xeon), summing to 5.3 min.", "Together these used 13 vCPU-hours.", "These runs were for 5 cuts of its faces together."]}}